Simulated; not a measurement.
{"formula": "Nb6Fe7", "space_group": "R-3m", "property": "magnetic ground state among collinear orders", "method": {"name": "r²SCAN", "program": "dft", "known_error": "On metals of V to Ni other than oxides and halides in our tests, it told rightly whether a magnet has a net moment or is an antiferromagnet in 82 of 96, made strong magnets' net moments 14% too large on average, and gave moments to 13 of 22 that have no magnetic order. Its competing phases and elements may have used one too. Put on one zero, their energies agreed within 0.13 meV per atom in nine of ten, but about one magnetic run in fifty ended in another state."}, "notes": ["The moments are spins alone, and a site's is that within a sphere whose radius is about 0.4 of its atom's shortest bond.", "A label such as Nb2 counts that element's sites, in the structure's order.", "r²SCAN can give a metal moments that are too large, or that the real one lacks, and can choose the wrong order."], "caution": "Some of these results are doubtful; see the notes after them.", "structure": {"cell": {"a": 4.924, "c": 26.894}, "sites": [["Nb", "6c", 0, 0, 0.1683], ["Nb", "6c", 0, 0, 0.3491], ["Nb", "6c", 0, 0, 0.4528], ["Fe", "3a", 0, 0, 0], ["Fe", "18h", 0.1673, 0.8327, 0.9252]], "relaxed_in": "r²SCAN", "starting_structure": "a calculated one from the Materials Project"}, "values": {"magnetic_order": "antiferromagnetic", "kind_of_order_is_decided_in_this_method": true, "net_moment_μB_per_formula_unit": 0.0, "site_moments_μB": {"Nb2": [0.13, -0.13], "Nb3": [0.12, -0.12], "Fe1": [2.72, -2.72], "Fe2": [2.44, -2.44]}, "list_of_orders": [{"order": "the ground state's order (spins opposed in none of the Fe2–Fe2 pairs at 2.45 Å, none of the Fe1–Fe2 pairs at 2.46 Å and all of the Fe2–Fe2 pairs at 4.98 Å)", "energy_meV_per_magnetic_atom": -19.9}, {"order": "parallel spins", "energy_meV_per_magnetic_atom": 0}, {"order": "spins opposed in none of the Fe2–Fe2 pairs at 2.45 Å, half of the Fe1–Fe2 pairs at 2.46 Å and all of the Fe2–Fe2 pairs at 4.98 Å", "energy_meV_per_magnetic_atom": 7.6}]}, "ground_state": {"method": "r²SCAN", "program": "dft", "energy_above_hull_meV_per_atom": 0}, "notes_on_the_results": {"notes": ["By their coarse meshes of k-points, the list's energies can be several meV off.", "Spins are parallel out to 4.27 Å, and opposed in 1/10 of the Fe2–Fe2 pairs at 4.93 Å and in none at 5.50 Å. The spins form (001) layers 2.0 to 4.9 Å apart, three up and three down.", "This is the lowest state found from 19 collinear starts. The list's distances and energies, per Fe, are from rougher runs with fewer k-points, on the structure relaxed from parallel spins. With the two compared states relaxed and with the full k-points, this state lies 21 meV per Fe below parallel spins. The list leaves out further states, from +63 up."]}}